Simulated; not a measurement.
{"formula": "Rb2In2B2P4O16(OH)2", "space_group": "P-1", "property": "effective masses", "method": {"name": "r²SCAN without spin–orbit coupling or phonons, as the bare bands' conductivity masses, averaged over each edge's carriers at 300 K", "program": "The DFT code and BoltzTraP2 26.3.1", "known_error": "We have no test on bands as narrow as its holes', whose masses depend strongly on the functional, and whose real carriers often hop as small polarons, while in our tests the electrons' masses of 12 semiconductors were 8% off HSE06's."}, "notes": ["A carrier's mass is the harmonic mean over directions.", "The distance to the next band is the least at one k-point, among the states within 0.1 eV of the edge.", "Values are capped at 50 mₑ. A heavier mass is only rough, and the interpolation's noise can make it far too light.", "Coordinates of k are in the reciprocal axes of the conventional cell.", "The remaining notes are on the crystal's structure and ground state.", "The gap in r²SCAN is typically 20 to 30% too narrow, by our tests."], "values": {"electron_mass_mₑ": 0.62, "electron_masses_by_direction_mₑ": {"at 19° from [1−11]": 0.51, "at 29° from [11−1]": 0.62, "at 15° from [011]": 0.77}, "electron_density_of_states_mass_mₑ": 0.61, "effective_density_of_conduction_states_at_300_K_per_cm3": 1.2e+19, "conduction_bottom_at": "Γ", "distance_to_the_next_conduction_band_eV": 1.16, "hole_mass_mₑ": 8.0, "hole_masses_by_direction_mₑ": {"at 13° from a": 4.4, "at 9° from [01−1]": 7.6, "at 12° from [011]": "over 50"}, "hole_density_of_states_mass_mₑ": 8.5, "effective_density_of_valence_states_at_300_K_per_cm3": 6.2e+20, "valence_top_at": "zone-boundary point k = (0, 0, 0.5)", "distance_to_the_next_valence_band_eV": 0.03}, "structure": {"cell": {"a": 5.342, "b": 8.405, "c": 8.461, "alpha": 87.72, "beta": 80.11, "gamma": 86.92}, "sites": [["Rb", "2i", 0.2232, 0.3288, 0.1173], ["In", "2i", 0.2192, 0.8116, 0.2055], ["H", "2i", 0.0961, 0.8771, 0.5284], ["B", "2i", 0.3912, 0.7278, 0.5632], ["P", "2i", 0.284, 0.9345, 0.8092], ["P", "2i", 0.3087, 0.4186, 0.6943], ["O", "2i", 0.0363, 0.9844, 0.7453], ["O", "2i", 0.0633, 0.3602, 0.7906], ["O", "2i", 0.2197, 0.808, 0.4628], ["O", "2i", 0.2248, 0.818, 0.9532], ["O", "2i", 0.2508, 0.5979, 0.6566], ["O", "2i", 0.3729, 0.3304, 0.5334], ["O", "2i", 0.4264, 0.075, 0.8469], ["O", "2i", 0.4617, 0.841, 0.6728], ["O", "2i", 0.4697, 0.5991, 0.2132]], "relaxed_in": "r²SCAN", "starting_structure": "a measured one from the Crystallography Open Database"}, "ground_state": {"method": "r²SCAN", "program": "dft", "energy_above_hull_meV_per_atom": 0, "magnetic_order": "none"}, "notes_on_the_results": {"notes": ["Holes, whose edge lies at the zone-boundary point k = (0, 0, 0.5): 4.36 mₑ at 13° from a, 7.63 at 9° from [01−1] and 75 at 12° from [011], with a harmonic mean of 8.02. Their density-of-states mass, with all bands and valleys, is 8.45 mₑ. At the edge's own wavevector, the next band lies 0.14 eV lower. Among the states within 0.1 eV of the edge, that vertical distance falls to about 0.03 eV."]}, "run_times": {"this_property": ["r²SCAN single point with band energies, 5 runs (30 atoms, 32 k-points): from 15 s (bands at 82 k-points) to 35 s (bands at 320 k-points) on 16 vCPUs (AMD EPYC), summing to 2.4 min.", "BoltzTraP2, band interpolation and Boltzmann transport (30 atoms, 8 bands, 604 irreducible k-points): 7 s on 4 vCPUs (AMD EPYC).", "Together these used 39 vCPU-minutes."]}}